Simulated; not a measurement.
{"step": "CH3CH2CH2CH* → CH3CH2CH2C* + H*", "face": "Al₃Sc(111)", "about": "Part of a network of reactions for the thermal atomic layer deposition of Al3Sc on itself. The slab was cut from the crystal at rev-vdW-DF2's lattice (a = 4.094 Å), and is 7.3 Å thick, with its lowest 50% of atoms held and Al and Sc outermost. In rev-vdW-DF2 it had the lowest surface energy of 9 endings of 5 low-index faces that aren't polar, each in its smallest cell, at chemical potentials midway between those of the film's equilibria with its two neighbouring solids. In rev-vdW-DF2's tests of this slab with Cl, CO and an adatom, a finer k-mesh than the energies' moved an energy of adsorption by up to 0.03 eV (2.3%), a wider cell (where the site was the same) by 0.04 eV (2.8%), and more held layers by 0.11 eV (7.6%), where the percentages are of those energies' mean size.", "method": "Plane-wave PAW DFT in our DFT code. rev-vdW-DF2 made the structures and vibrations, from starts that learned potentials proposed, and r²SCAN+rVV10, optB88-vdW and RPBE are single points on those structures. optB88-vdW is close kin to rev-vdW-DF2, so their agreement shows little, and RPBE has no dispersion, so it binds large fragments too weakly. A star marks what is adsorbed. Each fragment is alone in its cell on a clean face, where a film that grows is crowded and rough. Energies are electronic, with no zero-point energy unless they say so. The slab is Al48Sc16, with its lowest 32 atoms held, in a cell of 1.16 nm² by 25 Å, with a dipole correction. Its k-mesh is 2×2 shifted for structures and 3×3 shifted for energies, which are extrapolated from a Gaussian smearing of 0.2 eV. Each energy had a search for lower electronic states. rev-vdW-DF2's also tested for a magnet, and the other methods have spin only where it found one. Wavenumbers are with the slab held still, so by the reduced mass the stretch of a bond to one of its atoms is too low, by up to about half where that atom is much the lighter. Reactants and products are each at their lowest found, and apart, from runs that aren't among those timed here. Atoms count as bonded within 1.22 times the sum of their covalent radii plus 0.1 Å, and hollows of different stacking aren't told apart.", "search": "The learned potential PET-MAD began 18 scans and 40 guesses with the bonds half made, and refined the lowest, which it also tried at 24 other places. Another learned potential climbed from 32 copies of the lowest tops. DFT tried 4 of the lowest paths, and a lower one may exist. Moves between sites and conformers are taken to be faster than the step. One calculator jumped between all these structures, which is the likely cause of any warning on its trajectory's energy.", "known_errors": ["Against 15 barriers of small molecules on Ru, Rh, Ir and NiAl, derived from measurements (three are those of functionals that match molecular beams, one of them RPBE), the mean absolute error was 0.41 eV (46% of the mean size) in rev-vdW-DF2, 0.50 (55%) in r²SCAN+rVV10, 0.35 (39%) in optB88-vdW and 0.16 (18%) in RPBE. On average rev-vdW-DF2 put the 7 from the gas 0.56 eV (77%) too low, the 5 splittings on the surface 0.29 eV (31%) too low and the 3 recombinations 0.28 eV (22%) too high. In rev-vdW-DF2, 29 differences between them of over 0.2 eV (0.87 on average) were 58% off, and 86% had the right sign. So rev-vdW-DF2 missed our pass mark (0.2 eV and 25%, with differences under 50% off and 85% right in sign). RPBE met it. Trends between faces are barely tested. No measured case had a halogen, a precursor or a large ligand, or was on Mo or a silicide.", "A random 162 steps were searched again on PET-MAD alone, about three times as hard and from another seed. In rev-vdW-DF2 its top was over 0.1 eV lower (about 14% of a typical barrier) in 24, and that much higher in 11. Only 10 of the lower ones were converged saddles that lead to the products, and those were at most 0.5 eV lower.", "As a test of the program alone, VASP made r²SCAN+rVV10 single points on the same structures for 1099 steps of smaller fragments without spin. Its barriers differed from our DFT code's by a mean 0.004 eV (0.6% of their mean size), and by at most 0.03."], "outcome": "The top is a saddle that was converged on DFT's forces, with a negative curvature along its mode. DFT relaxations from its two sides gave the structures before and after it. Those could stop at 0.05 eV/Å, so either may be a shelf and no true minimum.", "top_above_the_reactants_eV": {"rev-vdW-DF2": 1.23, "r²SCAN+rVV10": 1.36, "optB88-vdW": 1.22, "RPBE": 1.29, "range": "0.14 eV, 11% of their mean size (0.14 eV without RPBE)"}, "reaction_energy_eV": {"rev-vdW-DF2": 0.5, "r²SCAN+rVV10": 0.57, "optB88-vdW": 0.44, "RPBE": 0.61, "range": "0.17 eV, 32% of their mean size (0.13 eV without RPBE)", "signs": "agree"}, "rates": {"about": "By transition-state theory, at kT/h over the highest in free energy of the top and the two sides, with no tunnelling, diffusion or count of equivalent paths. Where two fragments meet, a constant is per site, and is to be multiplied by both coverages. The adsorbate's atoms vibrate harmonically on a rigid slab, with imaginary modes and those under 50 cm⁻¹ raised to that, which understates the entropy of what is loosely bound.", "°C": [200, 300, 400], "forward": {"rev-vdW-DF2_zero_point_change_to_the_top_eV": -0.17, "rev-vdW-DF2_prefactor_over_the_top_at_300_°C_per_s": "1.1e+13", "log10_rate_constant_per_s": {"rev-vdW-DF2": [1.6, 3.7, 5.1], "r²SCAN+rVV10": [0.3, 2.6, 4.2], "optB88-vdW": [1.8, 3.8, 5.2], "RPBE": [1.0, 3.1, 4.7], "range": [1.5, 1.2, 1.0], "range_without_RPBE": [1.5, 1.2, 1.0]}}, "backward": {"rev-vdW-DF2_zero_point_change_to_the_top_eV": -0.03, "rev-vdW-DF2_prefactor_over_the_top_at_300_°C_per_s": "1.6e+13", "log10_rate_constant_per_s": {"rev-vdW-DF2": [5.7, 7.1, 8.0], "r²SCAN+rVV10": [5.1, 6.6, 7.6], "optB88-vdW": [5.2, 6.7, 7.7], "RPBE": [6.2, 7.5, 8.4], "range": [1.1, 0.9, 0.8], "range_without_RPBE": [0.6, 0.5, 0.4]}}}, "in_rev-vdW-DF2": {"apart": {"CH3CH2CH2CH*": "C to 2 Al and 1 Sc; C to 1 Sc; H to 1 Sc", "CH3CH2CH2C*": "C to 2 Al and 1 Sc; C to 1 Sc; H to 1 Sc", "H*": "H to 2 Al and 1 Sc"}, "along_the_path": {"before": {"eV_against_the_top_on_the_structures_mesh": -1.08, "parting_C1–H2_Å": 1.13, "bonded": "C to 2 Al and 1 Sc; H to 1 Sc"}, "top": {"eV_against_the_top_on_the_structures_mesh": 0.0, "parting_C1–H2_Å": 1.71, "bonded": "C to 2 Al and 1 Sc; H to 1 Al and 1 Sc"}, "after": {"eV_against_the_top_on_the_structures_mesh": -0.52, "parting_C1–H2_Å": 3.16, "bonded": "C to 2 Al and 1 Sc; H to 2 Al and 1 Sc"}}, "at_the_top": {"bonds_to_the_slab_Å": {"C1–Al(s)": [2.04, 2.14], "C1–Sc(s)": [2.14], "H2–Al(s)": [1.94], "H2–Sc(s)": [1.94]}, "own_bonds_Å": {"C1–C3": 1.51, "C3–C6": 1.54, "C6–C9": 1.52}, "bader_charge_e": -1.95, "bader_charges_e": {"C1": -1.5, "C3": 0.05, "C6": 0.06, "C9": 0.02}, "work_function_eV": {"clean": 4.43, "with_it": 4.23}, "d_band_centre_of_the_bonded_atoms_when_clean_eV": 1.95, "largest_move_of_a_slab_atom_Å": 0.18, "wavenumbers_cm-1": "1001i 50 65 104 140 191 255 323 346 392 528 668 752 828 855 976 1041 1054 1063 1201 1234 1283 1311 1319 1356 1393 1421 1438 1439 2858 2888 2900 2908 2945 2971 3003", "structure_Å": "C1 0.00 0.00 1.18; H2 -1.63 -0.49 1.09; C3 0.33 -0.27 2.63; H4 -0.35 -1.05 3.02; H5 1.35 -0.69 2.74; C6 0.22 0.98 3.53; H7 0.57 0.71 4.54; H8 0.91 1.75 3.16; C9 -1.19 1.54 3.62; H10 -1.55 1.88 2.63; H11 -1.91 0.79 3.98; H12 -1.24 2.41 4.29; Sc(s) -1.36 0.97 -0.16; Al(s) 1.50 1.03 0.05; Al(s) 0.18 -1.61 -0.07; Al(s) -2.92 -1.46 0.01"}}, "run_times": ["a search for a fragment's poses with the learned potential PET-MAD (76 atoms): 563 s on 16 vCPUs (AMD EPYC).", "a search for a step's saddles with the learned potential PET-MAD (76 atoms): 933 s on 16 vCPUs (AMD EPYC).", "rev-vdW-DF2 search for a saddle and its ends in our DFT code, with the learned potential PET-MAD choosing the steps, 2 runs (76 atoms): 428 to 747 s each on 16 vCPUs (AMD EPYC).", "rev-vdW-DF2 relaxation of a slab in our DFT code (64 atoms): 17 s on 16 vCPUs (AMD EPYC).", "rev-vdW-DF2 single point on a slab in our DFT code, with a search for lower electronic states, 3 runs (64 to 76 atoms): 14 to 220 s each on 16 vCPUs (AMD EPYC).", "r²SCAN+rVV10 single point on a slab in our DFT code, with a search for lower electronic states, 2 runs (64 to 76 atoms): 59 to 130 s each on 16 vCPUs (AMD EPYC).", "optB88-vdW single point on a slab in our DFT code, with a search for lower electronic states, 2 runs (64 to 76 atoms): 23 to 39 s each on 16 vCPUs (AMD EPYC).", "RPBE single point on a slab in our DFT code, with a search for lower electronic states, 2 runs (64 to 76 atoms): 12 to 33 s each on 16 vCPUs (AMD EPYC).", "searches for saddles and their ends with a learned potential, and not DFT (76 atoms): 19 s on one shared H100.", "rev-vdW-DF2 force constants of an adsorbate by finite differences in our DFT code, 2 runs (76 atoms): 356 to 383 s each on 16 vCPUs (AMD EPYC)."]}